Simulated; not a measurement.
{"formula": "PrCu2Sn2", "space_group": "P4/nmm", "property": "orbital make-up of the electronic states", "method": {"name": "r²SCAN, with Löwdin's projections of the states", "program": "our DFT code", "known_error": "In our tests on 61 crystals, our DFT code and VASP agreed within 0.05 eV on a centre and 1 point on a share nine times in ten, but another choice of orbitals often changes a share by 10 to 60% of itself, and typically moves a centre by 0.1 eV, or by 0.3 for an early metal's d and 0.7 for a metal's p."}, "notes": ["Our DFT code projects the states on free atoms' orbitals, made orthogonal by Löwdin's method, and our own script averages over energy, so counts and shares are approximate.", "A shell's centre is the mean energy of the middle 80% of its filled states, over all its element's atoms, and its marks are the means around their 10% and 90% points. Its count includes its share of the bonds, so a formally empty shell has one too.", "Energies are from the Fermi level, and states are counted down to −12 eV, or −17 for Pr 5d, Sn 5s and Sn 5p. A shell may have gaps between its marks, so its centre is a mean and needn't be a level. Weight in a distant band can pull a mark far out, and the centre too.", "Densities of states are of both spins, and are converged to about 5%, except beside narrow peaks and in dips. Those at the Fermi level are averaged over about 0.1 eV, so beside a steep edge they take in its tail.", "The rest of the states lies in shells that aren't named, such as most elements' outer s, or in no orbital, as between the atoms. Most metals' empty p shells aren't projected on, so their neighbours' counts and shares take in part of that weight.", "The d shell of Pr is wide enough to take in part of the neighbours' states, so its weight in the filled states and at the Fermi level can be too high.", "These states are calculated without spin–orbit coupling, which would split Sn 5p.", "The remaining notes are on the crystal's structure and ground state.", "Pr is calculated as trivalent, with its 4f electrons held in the core, so their moment and levels are left out. Its PAW file is pslibrary's, regenerated with an added f projector that was set by agreement with VASP.", "The ground state's values with spin–orbit coupling are our DFT code's without it, plus the changes that VASP finds in r²SCAN, since our DFT code can't add it with our PAW files that hold 4f electrons in the core."], "caution": "The crystal's structure or ground state is in some doubt; see the notes after the results.", "values": {"filled_shells": {"Pr 5d": {"electrons_per_atom": 2.3, "centre_eV": -2.22, "lower_mark_eV": -6.7, "upper_mark_eV": -0.4}, "Cu 3d": {"electrons_per_atom": 9.7, "centre_eV": -3.38, "lower_mark_eV": -4.1, "upper_mark_eV": -2.5}, "Sn 5s": {"electrons_per_atom": 1.4, "centre_eV": -7.73, "lower_mark_eV": -9.9, "upper_mark_eV": -2.6}, "Sn 5p": {"electrons_per_atom": 3.1, "centre_eV": -3.02, "lower_mark_eV": -6.1, "upper_mark_eV": -0.7}}, "states_at_the_fermi_level_per_eV_per_atom": 0.33, "mean_states_per_eV_per_atom_in_ranges_from_the_fermi_level": {"−1.5 to 0 eV": 0.47, "−0.3 to 0 eV": 0.38, "0 to 0.3 eV": 0.3, "0 to 1.5 eV": 0.26}, "shares_at_the_fermi_level_percent": {"Sn 5p": 39, "Pr 5d": 34, "Cu 3d": 12, "Sn 5s": 6, "the rest": 8}, "states_at_the_fermi_level_per_eV_per_atom_of_its_element": {"Pr 5d": 0.56, "Cu 3d": 0.1, "Sn 5s": 0.05, "Sn 5p": 0.32}}, "structure": {"origin_choice": 2, "cell": {"a": 4.466, "c": 10.568}, "sites": [["Pr", "2c", 0.25, 0.25, 0.2384], ["Cu", "2a", 0.75, 0.25, 0], ["Cu", "2c", 0.25, 0.25, 0.6348], ["Sn", "2b", 0.75, 0.25, 0.5], ["Sn", "2c", 0.25, 0.25, 0.8744]], "relaxed_in": "r²SCAN", "starting_structure": "a calculated one from the Materials Project"}, "ground_state": {"method": "r²SCAN", "program": "our DFT code", "energy_above_hull_meV_per_atom": 0, "magnetic_order_without_4f_moments": "none"}, "notes_on_the_results": {"notes": ["Within 1.5 eV of the Fermi level the density of states, per eV and atom and averaged over about 0.1 eV, is highest (0.67) at the lower end of that range. Within 1.5 eV of the Fermi level it is lowest (0.16) at +0.70 eV.", "The remaining notes are on the crystal's structure and ground state.", "Learned potentials relaxed some other structures of this formula and put them higher, and DFT didn't calculate them, so one may still be lower."]}, "run_times": {"this_property": ["Our DFT code, r²SCAN single point with density of states (10 atoms, 256 k-points, 1,575-point k-mesh for the density of states): 27 s on 16 vCPUs (AMD EPYC)."]}}